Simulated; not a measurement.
{"formula": "La3AgO", "space_group": "Pnma", "property": "electric field gradients and quadrupole couplings", "method": {"name": "r²SCAN+rVV10", "program": "dft", "known_error": "In our tests on 74 crystals, 83 quadrupole couplings of various elements lay typically 10% from the measured ones, and within 25% four times in five, though small ones can be far off."}, "notes": ["The gradients are for atoms at rest. Vzz is the tensor's principal value of largest size. A coupling is the size of eQVzz/h, for the isotope's tabulated quadrupole moment Q (Stone, IAEA, INDC(NDS)-0833, 2021). A site's number counts its element's sites in the structure's order."], "caution": "Some of these results are doubtful; see the notes after them.", "values": {"sites": {"La1": {"Vzz_1e21_V_per_m2": 4.54, "asymmetry": 0.64, "Vzz_axis": "at 82° to its shortest bond (to O)", "isotope": "139La", "quadrupole_coupling_size_MHz": 22.6, "highest_NQR_line_MHz": 4.64}, "La2": {"Vzz_1e21_V_per_m2": -9.85, "asymmetry": 0.96, "Vzz_axis": "towards a neighbouring O", "isotope": "139La", "quadrupole_coupling_size_MHz": 49.1, "highest_NQR_line_MHz": 9.47}, "Ag": {"Vzz_1e21_V_per_m2": 4.61, "asymmetry": 0.85}, "O": {"Vzz_1e21_V_per_m2": 0.83, "asymmetry": 0.58, "isotope": "17O", "quadrupole_coupling_size_MHz": 0.513, "highest_NQR_line_MHz": 0.146}}}, "structure": {"cell": {"a": 7.306, "b": 10.206, "c": 6.81}, "sites": [["La", "4c", 0.0156, 0.25, 0.1026], ["La", "8d", 0.2088, 0.0445, 0.7007], ["Ag", "4c", 0.4344, 0.25, 0.9543], ["O", "4a", 0, 0, 0]], "relaxed_in": "r²SCAN+rVV10", "starting_structure": "a guess, made by putting other elements into another crystal's structure, and relaxing or resizing it with learned potentials"}, "ground_state": {"method": "r²SCAN+rVV10", "program": "dft", "energy_above_hull_meV_per_atom": 20, "magnetic_order": "none"}, "notes_on_the_results": {"notes": ["At Ag and O, a coarser mesh of k-points may change the gradient by up to a quarter, or by 0.04 × 10²¹ V/m² where it is small.", "Where the asymmetry is near 1, Vzz's sign and axis say little.", "The remaining notes are on the crystal's structure and ground state.", "Learned potentials relaxed some other structures of this formula and put them higher, and DFT didn't calculate them, so one may still be lower."]}, "run_times": {"this_property": ["r²SCAN+rVV10 single point with electric field gradients, 2 runs (20 atoms): 34 s (200 k-points) and 54 s (392 k-points) on 16 vCPUs (Intel Xeon)."]}}